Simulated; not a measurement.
{"formula": "La2MnPt7P3", "space_group": "I-4m2", "property": "relaxed structure and formation energy", "method": {"name": "r²SCAN", "program": "our DFT code", "known_error": "On magnetic metals in our tests, it missed measured formation enthalpies by 0.08 eV per atom and volumes by 2% on average. Its competing phases and elements may have used any of our builds. Put on one zero, their energies agreed within 0.13 meV per atom in nine of ten, but about one magnetic run in fifty ended in another state."}, "notes": ["A learned potential took the relaxation's first steps, and DFT finished it. No distortion of lower symmetry was looked for, except any that an order of spins or orbitals brings, so the crystal may be unstable against one.", "The values with spin–orbit coupling rest on a further run, with no atom moved and the spins started along c. All the others leave it out. In our tests on six compounds, our DFT code and VASP differed by 0.01 eV per atom on average in the coupling's effect on the formation energy.", "The hull is built from a list of measured and predicted phases of these elements, in the same method. Most of those were relaxed by a learned potential and then loosely by DFT, which in a few left the potential's cell as it was.", "In our tests the cohesive energies of 22 transition metals missed by 0.4 eV per atom on average, and a compound carries its elements' errors in proportion.", "The states at the Fermi level are averaged over about 0.1 eV.", "A label such as Pt1 counts that element's sites, in the structure's order.", "Our list of phases has no other structure of this formula, so none was compared.", "r²SCAN can give a metal moments that are too large, or that the real one lacks, and can choose the wrong order."], "caution": "Some of these results are doubtful; see the notes after them.", "structure": {"cell": {"a": 4.132, "c": 26.9}, "sites": [["La", "4e", 0, 0, 0.1643], ["Mn", "2a", 0, 0, 0], ["Pt", "2b", 0, 0, 0.5], ["Pt", "4e", 0, 0, 0.2928], ["Pt", "4f", 0, 0.5, 0.0709], ["Pt", "4f", 0, 0.5, 0.5721], ["P", "2c", 0, 0.5, 0.25], ["P", "4e", 0, 0, 0.3825]], "relaxed_in": "r²SCAN", "before_relaxation": {"source": "a calculated one, made by putting other elements into a structure from the Materials Project or the Crystallography Open Database and relaxing it with the learned potential PET-OMat", "space_group": "I-4m2", "cell": {"a": 4.15, "c": 26.955}, "sites": [["La", "4e", 0, 0, 0.1642], ["Mn", "2a", 0, 0, 0], ["Pt", "2b", 0, 0, 0.5], ["Pt", "4e", 0, 0, 0.2926], ["Pt", "4f", 0, 0.5, 0.0714], ["Pt", "4f", 0, 0.5, 0.5718], ["P", "2c", 0, 0.5, 0.25], ["P", "4e", 0, 0, 0.3821]]}}, "values": {"formation_energy_eV_per_atom": -1.085, "energy_above_hull_meV_per_atom": 0, "cohesive_energy_eV_per_atom": 5.78, "band_gap_eV": 0.0, "states_at_fermi_level_per_eV_per_atom": 0.4, "unenhanced_sommerfeld_coefficient_mJ_per_K2_per_mol_of_atoms": 0.93, "density_g_per_cm3": 12.95, "volume_Å3_per_atom": 17.66, "magnetic_order": "antiferromagnetic", "kind_of_order_is_decided_in_this_method": false, "net_moment_μB_per_formula_unit": 0.0, "formation_energy_with_spin_orbit_eV_per_atom": -1.056, "band_gap_with_spin_orbit_eV": 0.0, "states_at_fermi_level_with_spin_orbit_per_eV_per_atom": 0.41, "dimensions_of_bonding": 3, "is_polar": false, "nearest_neighbours_Å": {"Pt–P": 2.36, "Mn–Pt": 2.81, "Pt–Pt": 2.81, "La–P": 3.1}, "neighbours": {"La": "6 P (2 at 3.10 and 4 at 3.18 Å) and 9 Pt at 3.14 to 3.46 Å [LaP₆ trigonal prism]", "Mn": "12 Pt (4 at 2.81, 4 at 2.83 and 4 at 2.92 Å) [cuboctahedron]", "Pt1": "8 Pt (4 at 2.81 and 4 at 2.83 Å), 4 Mn at 2.92 Å and 2 P at 3.16 Å", "Pt2": "3 P (2 at 2.36 and 1 at 2.41 Å) and 5 La (4 at 3.14 and 1 at 3.46 Å) [PtP₃ trigonal plane]", "Pt3 and Pt4": "2 P at 2.40 to 2.42 Å (118 to 119° apart), 2 Mn at 2.81 to 2.83 Å, 6 Pt at 2.81 to 2.92 Å and 2 La at 3.23 to 3.25 Å", "P1": "4 Pt at 2.36 Å and 4 La at 3.10 Å", "P2": "6 Pt (5 at 2.40 to 2.42 and 1 at 3.16 Å) and 4 La at 3.18 Å"}, "lowest_mixture_of_other_formulas": [{"formula": "LaPt3P", "space_group": "P4/nmm", "share_of_atoms": 0.615, "formation_energy_eV_per_atom": -1.145, "structure_is_from": "our own calculations"}, {"formula": "MnPt", "space_group": "P4/mmm", "share_of_atoms": 0.154, "formation_energy_eV_per_atom": -0.76, "structure_is_from": "the Materials Project"}, {"formula": "La2Pt4P3", "space_group": "I-4m2", "share_of_atoms": 0.139, "formation_energy_eV_per_atom": -1.27, "structure_is_by_analogy": true}, {"formula": "PtP2", "space_group": "Pa-3", "share_of_atoms": 0.092, "formation_energy_eV_per_atom": -0.794, "structure_is_from": "the Materials Project"}], "energy_above_that_mixture_meV_per_atom": -14}, "notes_on_the_results": {"notes": ["Through its 6 P, La shares faces with 2 La, edges with 2 La and 9 Pt, and corners with 8 La (La–P–La 124 to 133°) and 14 Pt. Through its 2 P, Pt1 shares corners with 8 La and 10 Pt (Pt–P–Pt 59 to 180°). Through its 3 P, Pt2 shares edges with 5 La, and corners with 2 La and 11 Pt (Pt–P–Pt 104 to 180°). Through their 2 P, Pt3 and Pt4 each share edges with 2 La, and corners with 4 La and 10 Pt (Pt–P–Pt 59 to 121°). That count leaves out Mn.", "The formation energy is relative to double hcp La, antiferromagnetic δ-Mn (lower in r²SCAN than its usual form), fcc Pt and black P (measured enthalpies usually start from red P or else from white P, which lies higher).", "The relaxed crystal is itself among the listed phases, one built by analogy with a form of Eu₂MnPt₇P₃.", "The magnetic order is undecided, since the lowest states are too close to rank with confidence."]}, "run_times": {"relaxation_and_ground_state": ["The learned potential PET-OMat, first guess at the structure, which DFT may not use (13 atoms): 8 s on 4 vCPUs (AMD EPYC).", "Our DFT code, r²SCAN single point, 2 runs (13 atoms, spin-polarised): 15 s (49 k-points) and 24 s (200 k-points, light settings) on 4 vCPUs (AMD EPYC).", "Our DFT code, r²SCAN single point, 8 runs (spin-polarised): from 17 s (13 atoms, 576 k-points, light settings) to 5.1 min (52 atoms, 144 k-points, light settings) on 16 vCPUs, summing to 9.3 min.", "Our DFT code, r²SCAN relaxation (13 atoms, 243 k-points, spin-polarised, 5 steps): 24 s on 16 vCPUs (AMD EPYC).", "Our DFT code, r²SCAN single point with band energies (26 atoms, 196 k-points, bands at 138 k-points, spin-polarised): 3.9 min on 16 vCPUs (AMD EPYC).", "Our DFT code, r²SCAN single point with density of states (26 atoms, 48 k-points, 384-point k-mesh for the density of states, spin-polarised): 86 s on 16 vCPUs (AMD EPYC).", "Our DFT code, r²SCAN+SOC single point with density of states (26 atoms, 48 k-points, 384-point k-mesh for the density of states): 6.4 min on 16 vCPUs (AMD EPYC).", "Together these used 5.8 vCPU-hours."]}}